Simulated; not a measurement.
{"formula": "Cd3P2", "space_group": "P4_2/nmc", "property": "the gap, split-off energies, and Rashba and valley splittings of an insulator", "method": {"name": "a study of the band edges with spin–orbit coupling, starting from the crystal as relaxed in r²SCAN", "program": "dft", "settings": {"functional": "r2SCAN"}, "run_in": "r²SCAN with spin–orbit coupling", "as_run": ["The DFT code calculated the crystal again in r²SCAN with spin–orbit coupling, self-consistently and with no atom moved."], "in_general": "The DFT code finds the band edges self-consistently with spin–orbit coupling, on the ground state's structure. A Rashba or other linear coefficient is half the slope at which the spins' branches part, from where time reversal joins them. In r²SCAN, split-off energies lie typically 5% under the measurements in Carrier and Wei (arXiv:cond-mat/0403409). One giant Rashba splitting matches Sakano's photoemission (arXiv:1205.3005). The gaps are too narrow. The DFT code gives the levels and spins. Our own scripts take their differences and slopes, and take the crystal field out of a split-off energy by Hopfield's model.", "caveats": ["This is the tetragonal Cd₃P₂, of the Zn₃P₂ type. It has also been described as cubic."]}, "notes": ["The DFT code calculated the crystal again in r²SCAN with spin–orbit coupling, self-consistently and with no atom moved.", "The crystal has an inversion, which with time reversal keeps every level twofold, so no band's spins are split."], "structure": {"origin_choice": 2, "cell": {"a": 8.788, "c": 12.341}, "sites": [["Cd", "8g", 0.25, 0.0398, 0.1325], ["Cd", "8g", 0.25, 0.5068, 0.3998], ["Cd", "8g", 0.25, 0.5355, 0.8511], ["P", "4c", 0.75, 0.25, 0.0073], ["P", "4d", 0.25, 0.25, 0.4906], ["P", "8f", 0.0075, 0.9925, 0.25]], "relaxed_in": "r²SCAN", "starting_structure": "a calculated one from the Materials Project"}, "values": {"band_gap_with_spin–orbit_coupling_in_r²SCAN_in_eV": 0.37, "split-off_energy_of_the_valence_edge_in_r²SCAN_in_eV": null, "spin_splitting_at_the_valence_edge_in_r²SCAN_in_meV": 0, "linear_coefficient_of_the_valence_edge's_spin_splitting_in_r²SCAN_in_eV_Å": 0, "share_of_Rashba's_pattern_in_the_valence_edge's_spins_in_r²SCAN_in_%": 0, "share_of_the_valence_edge's_spins_on_one_axis_in_r²SCAN_in_%": null, "overall_share_of_the_valence_edge's_spins_on_one_axis_in_r²SCAN_in_%": null, "split-off_energy_of_the_conduction_edge_in_r²SCAN_in_eV": null, "spin_splitting_at_the_conduction_edge_in_r²SCAN_in_meV": 0, "linear_coefficient_of_the_conduction_edge's_spin_splitting_in_r²SCAN_in_eV_Å": 0, "share_of_Rashba's_pattern_in_the_conduction_edge's_spins_in_r²SCAN_in_%": 0, "share_of_the_conduction_edge's_spins_on_one_axis_in_r²SCAN_in_%": null, "overall_share_of_the_conduction_edge's_spins_on_one_axis_in_r²SCAN_in_%": null, "valley_splitting_of_the_valence_edge_in_r²SCAN_in_meV": 0}, "notes_on_the_results": {"notes": ["Band gap with the coupling: 0.37 eV, direct, at Γ, against 0.38 eV without it.", "Without the coupling, the valence edge at Γ has three levels within 26 meV. With it, the second pair of levels there lies 7.7 meV lower than the first, and the third 35 meV lower. The closest fit to one threefold level has a split-off energy of 19 meV. That doesn't count as a value, since unrelated levels can fit so small an energy by chance.", "Without the coupling, the conduction edge isn't a threefold level that lies clear of the other bands, so it gets no split-off energy."]}, "run_times": {"this_calculation": ["r²SCAN+SOC single point with band energies (40 atoms, 3×3×3 k-mesh, with a search for the band edges over many further k-points): 1.7 min on 16 vCPUs (AMD EPYC)."]}}